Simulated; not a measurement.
{"formula": "CaIr2Si2", "space_group": "I4/mmm", "property": "electric field gradients and quadrupole couplings", "method": {"name": "r²SCAN", "program": "dft", "known_error": "These runs use's own PAW data, which differ from the ground state's."}, "notes": ["The gradients are for atoms at rest. Vzz is the tensor's principal value of largest size. A coupling is the size of eQVzz/h, for the isotope's tabulated quadrupole moment Q (Stone, IAEA, INDC(NDS)-0833, 2021).", "Spin–orbit coupling is left out, which can move the gradients at and beside Ir. In our tests it moved some heavy elements' by next to nothing, and Bi's in Bi₂Se₃ by over half."], "caution": "Some of these results are doubtful; see the notes after them.", "structure": {"cell": {"a": 4.087, "c": 9.98}, "sites": [["Ca", "2a", 0, 0, 0], ["Ir", "4d", 0, 0.5, 0.25], ["Si", "4e", 0, 0, 0.3738]], "relaxed_in": "r²SCAN", "starting_structure": "a calculated one from the Open Quantum Materials Database"}, "values": {"sites": {"Ca": {"Vzz_1e21_V_per_m2": -2.17, "asymmetry": 0.0, "isotope": "43Ca", "quadrupole_coupling_size_MHz": 2.14, "highest_NQR_line_MHz": 0.459}, "Ir": {"Vzz_1e21_V_per_m2": 4.47, "asymmetry": 0.0, "Vzz_axis": "along c", "isotope": "191Ir", "quadrupole_coupling_size_MHz": 88.3, "highest_NQR_line_MHz": 44.1}, "Si": {"Vzz_1e21_V_per_m2": 0.89, "asymmetry": 0.0}}}, "ground_state": {"method": "r²SCAN", "program": "dft", "energy_above_hull_meV_per_atom": 0, "magnetic_order": "none"}, "notes_on_the_results": {"notes": ["By Löwdin's projections in the DFT code, Ir's d orbitals hold 8.12 electrons, and dxy + dx²−y² − (dxz + dyz)/2 − dz² is −0.19, with z along the axis of Vzz. These counts move charge from anions to cations, so they compare only between sites with like neighbours, and to about 0.03 electron. A positive imbalance makes Vzz more positive, but uneven p orbitals, which aren't counted, often outweigh it.", "The gradient at Ir is less sure than the known error says.", "At Ca and Si, a coarser mesh of k-points may change the gradient by up to a quarter, or by 0.04 × 10²¹ V/m² where it is small."]}, "run_times": {"this_property": ["r²SCAN single point with electric field gradients (5 atoms, 4,800 k-points): 37 s on 4 vCPUs (Intel Xeon).", "r²SCAN single point with electric field gradients on a coarser k-mesh as a check (5 atoms, 2,304 k-points): 13 s on 4 vCPUs (Intel Xeon).", "r²SCAN single point (5 atoms, 1,125 k-points): 11 s on 4 vCPUs (AMD EPYC).", "Together these used 4.1 vCPU-minutes."]}}